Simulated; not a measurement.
{"formula": "Ti3V5O16", "space_group": "Cm", "property": "magnetic ground state among collinear orders", "method": {"name": "r²SCAN+U (U = 1.4 eV on Ti and 1 eV on V)", "program": "dft", "known_error": "On oxides and halides with a U in our tests, it told rightly whether a magnet has a net moment or is an antiferromagnet in 158 of 184, missed measured ordered moments by 0.3 μB on average, and gave an order to 10 of 11 that really have none. Its competing phases and elements may have used one too. Put on one zero, their energies agreed within 0.13 meV per atom in nine of ten, but about one magnetic run in fifty ended in another state."}, "notes": ["The moments are spins alone, and a site's is that within a sphere whose radius is about 0.4 of its atom's shortest bond.", "A label such as Ti1 counts that element's sites, in the structure's order.", "A U can give moments to a compound with one d electron that really has none, as it does the metal SrVO₃, and VO₂, whose ions really pair."], "caution": "Some of these results are doubtful; see the notes after them.", "values": {"magnetic_order": "ferromagnetic", "kind_of_order_is_decided_in_this_method": true, "net_moment_μB_per_formula_unit": 5.0, "magnetisation_T": 0.22, "site_moments_μB": {"Ti1": 0.04, "V1": 0.85, "V2": 0.83, "V3": 0.82, "V4": 0.81, "O3": -0.05, "O5": -0.04, "O10": -0.04, "O11": -0.06, "O12": -0.03}, "list_of_orders": [{"order": "parallel spins", "energy_meV_per_magnetic_atom": 0}, {"order": "spins opposed in none of the V3–V4 pairs at 2.91 Å, none of the V1–V2 pairs at 2.99 Å, none of the V2–V4 pairs at 3.50 Å, none of the V1–V3 pairs at 3.55 Å and all of the V2–V4 pairs at 3.58 Å", "energy_meV_per_magnetic_atom": 3.2}, {"order": "spins opposed in all of the V3–V4 pairs at 2.91 Å, none of the V1–V2 pairs at 2.99 Å, none of the V2–V4 pairs at 3.50 Å, none of the V1–V3 pairs at 3.55 Å and none of the V2–V4 pairs at 3.58 Å", "energy_meV_per_magnetic_atom": 4.3}]}, "structure": {"cell": {"a": 10.065, "b": 5.903, "c": 8.844, "beta": 90.06}, "sites": [["Ti", "2a", 0, 0, 0], ["Ti", "4b", 0.0727, 0.2489, 0.4904], ["V", "2a", 0.3281, 0, 0.4883], ["V", "2a", 0.4974, 0, 0.2101], ["V", "2a", 0.8193, 0, 0.7108], ["V", "4b", 0.2522, 0.2495, 0.9837], ["O", "2a", 0.1586, 0, 0.3869], ["O", "2a", 0.1657, 0, 0.8862], ["O", "2a", 0.3439, 0, 0.095], ["O", "2a", 0.4938, 0, 0.603], ["O", "2a", 0.6345, 0, 0.3569], ["O", "2a", 0.6857, 0, 0.8599], ["O", "2a", 0.8321, 0, 0.1004], ["O", "2a", 0.989, 0, 0.5984], ["O", "4b", 0.0855, 0.2564, 0.0951], ["O", "4b", 0.2491, 0.2583, 0.5955], ["O", "4b", 0.398, 0.2876, 0.8613], ["O", "4b", 0.4197, 0.2086, 0.3596]], "relaxed_in": "r²SCAN+U (U = 1.4 eV on Ti and 1 eV on V)", "starting_structure": "a calculated one from the Alexandria database"}, "ground_state": {"method": "r²SCAN+U", "program": "dft", "energy_above_hull_meV_per_atom": 120}, "notes_on_the_results": {"notes": ["By their coarse meshes of k-points, the list's energies can be several meV off.", "Started from a learned potential's guess instead, DFT relaxes the crystal into another form, with space group P1 and 11.05 Å³ per atom, which is 6 meV per atom lower, and which the energy above the hull doesn't count. That form is ferromagnetic, with moments of up to 0.81 μB within atomic spheres.", "This is the lowest state found from 40 collinear starts. The list's distances and energies, per V, are from rougher runs with fewer k-points, on the structure relaxed from parallel spins. With the full k-points, and relaxed only where that promised a gain, the best other state lies 3.2 meV per V higher. The list leaves out further states, from +4.8 up.", "The electrons with a U may settle in several states, and this is the lowest that a search found in this cell."]}}